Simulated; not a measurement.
{"formula": "NdCuW2O8", "space_group": "P-1", "property": "refractive index and optical absorption", "method": {"name": "r²SCAN by independent particles, moved to HSE06's gap, without excitons, local fields, phonons or spin–orbit coupling", "program": "our DFT code"}, "notes": ["If p, d or f levels of W form a band edge, spin–orbit coupling mixes them, which can brighten a weak or forbidden transition, though not one that parity forbids, and can shrink the spread between polarisations. The 4f electrons of Nd are held in the core, so every transition from or to them is missing, and the real crystal can absorb light below these onsets.", "The onsets share the error of HSE06's gap. In our tests on 25 oxides of early transition metals to which it gave 2 to 4 eV, HSE06 missed the measured gap, mostly an edge of absorption, by 0.4 eV on average, and was usually too wide.", "Coordinates of k are in the reciprocal axes of the conventional cell.", "The remaining notes are on the crystal's structure and ground state.", "Nd is calculated as trivalent, with its 4f electrons held in the core, so their moment and levels are left out. Its PAW file is pslibrary's, regenerated with an added f projector that was set by agreement with VASP.", "r²SCAN binds monovalent Cu in oxides too weakly against divalent Cu and the metal, by about 0.1 eV for each Cu atom in our test against measurement. So it makes Cu₂O unstable against CuO and Cu, though the real one is stable.", "r²SCAN puts Cu's and Ag's filled d levels too high, so such a compound's gap is typically 0.8 to 1.5 eV too narrow, and can close.", "The ground state's values with spin–orbit coupling are our DFT code's without it, plus the changes that VASP finds in r²SCAN, since our DFT code can't add it with our PAW files that hold 4f electrons in the core."], "caution": "Some of these results are doubtful; see the notes after them.", "structure": {"cell": {"a": 4.984, "b": 6.048, "c": 6.256, "alpha": 109.22, "beta": 92.51, "gamma": 111.18}, "sites": [["Nd", "1a", 0, 0, 0], ["Cu", "1f", 0.5, 0, 0.5], ["W", "2i", 0.2435, 0.4772, 0.6652], ["O", "2i", 0.0266, 0.6879, 0.66], ["O", "2i", 0.0126, 0.2579, 0.7756], ["O", "2i", 0.4641, 0.2976, 0.5224], ["O", "2i", 0.5068, 0.2759, 0.0836]], "relaxed_in": "r²SCAN", "starting_structure": "a calculated one from the Materials Project"}, "values": {"refractive_index_at_long_wavelengths": 2.18, "electronic_permittivity": 4.76, "refractive_index_at_589_nm": 2.3, "refractive_index_at_589_nm_by_polarisation": {"at 11° from c": 2.11, "at 16° from a": 2.32, "at 29° from b": 2.46}, "birefringence_at_long_wavelengths": 0.259, "birefringence_at_589_nm": 0.356, "abbe_number": null, "onset_of_direct_absorption_at_1_per_μm_eV": 2.74, "onset_above_band_gap_eV": 0.21, "onset_of_direct_absorption_at_10_per_μm_eV": 3.19, "direct_absorption_at_589_nm_per_μm": 0, "efficiency_of_an_ideal_solar_cell_0.5_μm_thick_by_direct_absorption_percent": 7.0}, "ground_state": {"method": "r²SCAN", "program": "our DFT code", "energy_above_hull_meV_per_atom": 35, "magnetic_order_without_4f_moments": "none"}, "notes_on_the_results": {"notes": ["Every transition is moved up by 1.10 eV, which makes the least direct gap 2.72 eV, as in HSE06. The band gap in HSE06 is 2.52 eV, and without phonons nothing is absorbed between the two.", "The transition across r²SCAN's least direct gap, at a point near k = (0.19, −0.52, 0.51), is weak: its Kane energy 2|p|²/m is 0.05 eV, as a mean over polarisations. No transition at that point up to 3.0 eV higher has a mean Kane energy of 1 eV.", "Some polarisation reaches 1 per μm at 2.72 eV, and at 3.14 eV all of them do, a spread of 0.42 eV. The first polarisation lies at 55° from b and the last at 22° from c, 78° apart.", "Up to 10 eV, the mean ε₂, smoothed, has peaks of 3.4 at 3.8 eV and 6.6 at 6.7 eV.", "The mean index rises by 0.1298 from 656 to 486 nm, for an Abbe number of 10.0, which doesn't count, since the crystal absorbs at or near those wavelengths.", "Sunlight (AM1.5G) offers 5.9 mA/cm² above the band gap of 2.52 eV, of which a film 500 nm thick on a mirror, with no reflection at its front, absorbs 3.4 by direct transitions. With only the radiative loss of a perfect absorber with that gap, a film's efficiency would be 7.0%.", "Spin–orbit coupling, which is left out, narrows the least direct gap by an estimated 0.05 eV, and may move the onsets by as much."], "on_the_method": {"known_error": "We have no test with 4f electrons held in the core, and in our tests on 54 other crystals with direct gaps over 1.2 eV, it missed the refractive index measured below the gap by 3% on average."}}, "run_times": {"this_property": ["Our DFT code, HSE06 single point with band energies (12 atoms, 120 k-points, bands at 6 k-points): 3.4 min on 16 vCPUs (AMD EPYC).", "Our DFT code, r²SCAN single point with independent-particle optics, 2 runs (12 atoms, 120 k-points): 30 s (1 k-point for the optics, 33 empty bands) and 6.7 min (51 empty bands) on 4 vCPUs (AMD EPYC).", "Together these used 83 vCPU-minutes."]}}